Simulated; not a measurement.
{"film": "amorphous In–Ga–Zn oxide (In:Ga:Zn = 3:2:1)", "defect": "one or two trapped holes", "series": "Trapped holes in amorphous In–Ga–Zn oxide (In:Ga:Zn = 3:2:1), from site to site", "method": "Plane-wave PAW DFT in our DFT code, at the one k-point (¼, ¼, ¼) and at the film's own fixed lattice. r²SCAN found the structures, with the middle of a smooth cutoff at 330 eV in the searches and then at 540 eV. HSE06, DD-PBE0 and HISS are single points at those structures, at 510 eV. DD-PBE0 has 1/ε∞ = 0.267 of exact exchange, by the film's calculated ε∞, and HISS is a double range-separated hybrid. An even number of electrons was relaxed without spin, and then tested for a lower magnetic state in r²SCAN, but not in the hybrids. \"HSE06, relaxed\" is no single point, but has each structure converged again in HSE06. At each charge DFT relaxed starting structures about the site. Where a first round of those gave a form of the wanted sort, with an even number of electrons, a learned potential proposed more. The lowest form of that sort was taken, which needn't be the lowest in the cell. Where hops were searched, it then settled, step by step, into any lower minimum that it reaches with its charge kept, either over less than 0.2 eV or, if that minimum is no hop away, by a way no higher than its lowest hop. The film wasn't annealed about it. No atom comes or goes, and charge 0 is the perfect film. At +2 two O are bonded, as a peroxide. The first starts lay within about 3.5 Å of the chosen O, and were followed wherever they relaxed to. At +1 one hole is trapped, within 4.2 Å of the chosen O, and may lie on other atoms. A single hole counts as trapped if two atoms have at least 0.45 of its spin in r²SCAN, by Hirshfeld's moments. r²SCAN tends to spread a hole, and to distort the film too little about it. It may find none where a hybrid would, and the hybrids' single points may bind one too weakly. That, or a missed form, would make the correlation energy U too low. So a hole was also relaxed in HSE06 directly, with the metals pushed back from one O near the defect, and the spin set there. It began from r²SCAN's lowest minimum, or from the form with no hole, and r²SCAN's starts may include its result. In \"HSE06, relaxed\", levels and comparisons between sites take the lower of the two forms, unless that hole went over 4.2 Å away. Where it's over 0.1 eV the lower, those comparisons leave out the other methods' values that involve this charge, as a film's means always do. They leave out those values in every method where HSE06's hole didn't stay at the defect, and r²SCAN's lies over 0.2 eV above one that spread or went elsewhere. A formation energy has the Fermi level at the same method's conduction edge and has Kumagai and Oba's correction for a charge's images. A level (q/q′) is the Fermi level at which those charges' lowest forms tie. Unless they say otherwise, levels are counted from the same method's conduction edge in the perfect cell, with its atoms at rest, so a positive one is in the band. The valence edge is that cell's highest filled level, and a level under it means that the holes would rather be in the band. Two charges' forms may lie at different places, and what is calculated from both then includes the energy of that move. The edges are from a 2×2×2 mesh through Γ. Electrons that spread over more than a quarter of the atoms are the band's, and give no value. Atoms' charges and spins, lengths and harmonic wavenumbers are r²SCAN's, the last with all but the defect's own atoms held. A free energy adds the ideal gases, those atoms' modes and an O₂'s spin states, less the chosen O's three modes for each O of the film that those atoms include or replace, and no other change in the film's vibrations or edges. To see whether the glass itself had relaxed, each of r²SCAN's forms was undone and relaxed, which can miss a gain. A form one hop away wasn't, and may include one. It's the end of a hop that was recorded, and others may end lower. In, Ga and Zn count as bonded to O, F or N within 2.65, 2.35 and 2.5 Å, and to Cl within 0.35 more. Two anions are bonded within 2.1 Å, or 2.3 with Cl. A metal's count of O leaves out an added O₂. Its bond to O is broken or made if it passes that length by 0.15 Å on both sides. Coordinates are in Å from the middle of the defect's anions, or from the O that has most of a lone hole, as are a form's distances to the chosen site and to other forms. The film's change leaves out any atom that is added or taken out, with its bonds.", "film's_making": "The film is modelled by 8 cubic, periodic and stoichiometric cells of 174 atoms, with no surface and no hydrogen of their own. A learned potential cooled each from a melt, at 10 K/ps from 1,900 to 700 K, at no pressure. r²SCAN relaxed the cells to zero pressure, though a cube keeps a shear stress of about 1 GPa, and aged them: it put a vacancy (neutral, and +2) or a proton at each O, or a hydride beside each metal atom, relaxed, undid that and relaxed again, and kept any form that was over 0.04 eV lower with no O–O or metal–metal bond. A wider search can still find lower ones. A sputtered or ALD film isn't made so, and its structure may differ.", "known_errors": "At 30 sites of ten such defects in three compositions, r²SCAN's search was repeated with up to twice the starts and other random shakes. Of their 55 forms, 51 kept their energy within 0.05 eV. The other four differed by 0.3 to 0.5 eV (20 to 35% of r²SCAN's mean gap), two each way, so a search can miss a lower form. In cells four times as large, relaxed again in r²SCAN at the lower cutoff and with no new search, 55 formation energies moved by 0.13 eV, and 39 levels by 0.12 (root mean squares; both about 9% of that gap). Those of charged added O, of two holes and of two trapped electrons moved by up to 0.5. One lone hole spread further there. At the same structures, 16 r²SCAN levels differed in VASP by 0.04 eV, and 47 formation energies by 0.08 (root mean squares; 3 and 6% of that gap). From each method's conduction edge, 27 two-electron levels of added O, and of N, F or Cl in an O's place, lay on average 0.60 eV higher in r²SCAN than in the RPA with G₀W₀'s edge, and 0.42 higher in HSE06 (20 and 14% of G₀W₀'s gap). DD-PBE0's and HISS's differed from the RPA's by 2 and 4% of it (root mean squares).", "lab_check": "No energy or level of this defect in an amorphous film was compared with a measurement, so those and their trends with composition are unchecked. We found no sound measured energy of a peroxide of In, Ga or Zn. In crystals, the enthalpies of making Li₂O₂, SrO₂ and BaO₂ from their metals' oxides and O₂ were compared with measured ones, at 298 K and with r²SCAN's harmonic modes. HSE06's were too high by 0.29 eV for each added O (a root mean square; 49% of their size), which misses our bar of 0.2 eV, DD-PBE0's by 49%, HISS's by 41% and r²SCAN's by 27%. HSE06's changes between metals were off by 17% of the measured changes, within our bar of 50%. In crystalline β-Ga₂O₃ a spin resonance is put down to a hole that traps itself on one O, though that is disputed. r²SCAN's search found none there, which is a miss. HSE06's direct relaxation was added after that, and so doesn't count, but traps one, with its level 0.14 eV (3% of the gap) over the valence edge. HSE06's gap of amorphous InGaZnO₄ is 21% under measured ones, and DD-PBE0's and HISS's are 8 to 9% over.", "cell": {"atoms": "In36 Ga24 Zn12 O102", "side_Å": 13.08, "film's_density_g/cm³": 6.15}, "site": "cell 8, site 83, an O that was chosen for having the largest share of its cell's highest filled level in r²SCAN", "that_O_in_the_perfect_film": {"its_metals_(and_how_many_O_each_has)": "Zn at 1.89 Å (4 O), Zn at 1.95 Å (4 O), In at 2.00 Å (4 O)", "Bader_charge_e": -1.25, "electron's_potential_energy_over_the_mean_at_O_eV": 0.67, "atoms_within_3.5_Å_of_it_xyz": "O 0.00 0.00 0.00; Zn -0.55 1.68 0.68; Zn -1.19 -1.00 1.17; In 1.81 -0.68 -0.51; O -2.68 0.17 0.70; O -0.55 -0.50 2.88; O 2.76 1.24 -0.40; O 0.00 -2.11 -2.24; O 1.98 -2.11 1.12; O 1.22 0.41 -2.97; O 0.93 3.04 0.98; O -2.02 -2.63 0.70; Zn -1.15 -3.11 -1.00"}, "cell's_gap_eV": {"r²SCAN": 1.42, "HSE06": 2.54, "DD-PBE0": 3.39, "HISS": 3.45, "HSE06, relaxed": 2.6}, "calculated_static_permittivity_in_the_correction": 14.0, "charges": [{"charge": "+2", "starting_structures": "49, of which 3 shared their charge with a band, or had no bond to hold it", "it_is": "a peroxide ion", "bonds": ["O–O at 1.481 Å"], "its_anions": [{"atom": "O", "its_metals_(and_how_many_O_each_has)": "Zn at 2.10 Å (4 O), In at 2.18 Å (6 O)", "Bader_charge_e": -0.67}, {"atom": "O", "its_metals_(and_how_many_O_each_has)": "Zn at 2.06 Å (4 O), In at 2.17 Å (6 O), In at 2.29 Å (6 O)", "Bader_charge_e": -0.72}], "from_the_chosen_site_Å": 2.85, "film's_change": {"furthest_move": "O by 1.17 Å", "move_over_0.5_Å": "1 O", "bonds_broken": "2 Ga–O"}, "atoms_within_3.5_Å_xyz": "O -0.11 0.72 -0.13; O 0.11 -0.72 0.13; Zn -0.51 -1.52 -1.66; Zn 0.36 1.15 -2.13; In -0.57 -1.34 2.10; In -0.05 2.23 1.44; In 2.17 -1.68 0.39; O -2.07 -0.43 -1.93; O 0.75 -0.58 -2.73; O -2.72 -0.38 1.18; O -0.36 0.63 2.95; Ga -3.01 0.24 -0.53; O 3.13 0.24 0.31; O 1.66 -1.33 2.45", "its_own_atoms'_wavenumbers_cm⁻¹": [852, 526, 421, 364, 272, 178], "formation_energy_eV": {"r²SCAN": 2.93, "HSE06": 3.31, "DD-PBE0": 4.07, "HISS": 4.28, "HSE06, relaxed": 3.38}, "of_which_the_images'_correction_in_r²SCAN_eV": 0.43}, {"charge": "+1", "starting_structures": "11, of which 10 spread the hole over many atoms", "atoms_with_at_least_0.1_of_the_hole's_spin": [{"atom": "O", "its_metals_(and_how_many_O_each_has)": "Zn at 2.01 Å (4 O), In at 2.09 Å (6 O), Ga at 2.21 Å (5 O)", "Bader_charge_e": -0.98, "spin": 0.5}, {"atom": "O", "its_metals_(and_how_many_O_each_has)": "Zn at 1.93 Å (4 O), In at 2.06 Å (6 O), In at 2.13 Å (6 O)", "Bader_charge_e": -1.05, "spin": 0.36, "from_the_first_Å": 2.31}], "from_the_chosen_site_Å": 3.27, "film's_change": {"furthest_move": "O by 0.50 Å", "bonds_broken": "1 Ga–O"}, "atoms_within_3.5_Å_xyz": "O 0.00 0.00 0.00; Zn 0.96 0.04 -1.77; In 0.59 1.14 1.66; Ga -2.05 -0.76 -0.29; O 0.81 -2.13 0.39; Ga -1.03 2.16 -1.10; O -1.30 -1.51 -1.78; O -2.47 1.12 -0.48; O 0.37 2.82 0.03; O -2.04 -1.46 1.42; O -0.40 1.29 -2.60; Zn 0.22 -2.65 -1.36; O -1.52 1.43 2.26; O 2.39 1.40 -1.47; O 0.32 -0.47 3.18; O 1.45 -1.64 -2.46; In 0.10 -2.46 2.30", "formation_energy_eV": {"r²SCAN": 1.68, "HSE06": 2.12, "DD-PBE0": 2.51, "HISS": 2.71, "HSE06, relaxed": 2.14}, "of_which_the_images'_correction_in_r²SCAN_eV": 0.11, "the_hole_as_it_relaxed_in_HSE06_directly,_with_that_method's_lengths_and_spins": {"atoms_with_at_least_0.1_of_the_hole's_spin": [{"atom": "O", "its_metals_(and_how_many_O_each_has)": "Ga at 1.92 Å (4 O), Zn at 1.94 Å (4 O), Zn at 2.08 Å (4 O)", "spin": 0.68}, {"atom": "O", "its_metals_(and_how_many_O_each_has)": "Ga at 1.93 Å (4 O), Ga at 1.95 Å (4 O), Zn at 2.12 Å (4 O), In at 2.13 Å (6 O)", "spin": 0.14, "from_the_first_Å": 2.3}], "from_the_chosen_site_Å": 3.36, "from_the_other_charges'_forms_Å": {"+2": 4.0}, "film's_change": {"furthest_move": "O by 0.27 Å"}, "formation_energy_eV": {"HSE06, relaxed": 2.31}}}], "between_the_charges'_forms_in_r²SCAN_Å": {"+2 and +1": 1.3}, "levels_from_the_conduction_edge_eV": {"(+2/0)": {"r²SCAN": -1.47, "HSE06": -1.66, "DD-PBE0": -2.04, "HISS": -2.14, "HSE06, relaxed": -1.69}, "(+2/+1)": {"r²SCAN": -1.25, "HSE06": -1.19, "DD-PBE0": -1.56, "HISS": -1.57, "HSE06, relaxed": -1.24}, "(+1/0)": {"r²SCAN": -1.68, "HSE06": -2.12, "DD-PBE0": -2.51, "HISS": -2.71, "HSE06, relaxed": -2.14}}, "those_levels_over_the_valence_edge_eV": {"(+2/0)": {"r²SCAN": -0.05, "HSE06": 0.88, "DD-PBE0": 1.35, "HISS": 1.31, "HSE06, relaxed": 0.91}, "(+2/+1)": {"r²SCAN": 0.17, "HSE06": 1.34, "DD-PBE0": 1.83, "HISS": 1.88, "HSE06, relaxed": 1.36}, "(+1/0)": {"r²SCAN": -0.27, "HSE06": 0.42, "DD-PBE0": 0.88, "HISS": 0.74, "HSE06, relaxed": 0.47}}, "correlation_energy_U,_the_second_electron's_level_less_the_first's_eV": {"r²SCAN": -0.43, "HSE06": -0.92, "DD-PBE0": -0.95, "HISS": -1.14, "HSE06, relaxed": -0.9}, "repeats": [{"method": "r²SCAN in VASP 6.6.1, with its usual PAW potentials (In_d, Ga_d, Zn and O), at 600 eV and at the same k-point and structures. Where a filled level lies within 0.5 eV of the conduction edge, the lower of a singlet and a triplet is taken. A charged cell's PBEsol start warns of BRMIX, as it begins from neutral atoms. The gases, the alignment, the gap and the edge are VASP's own, the last two from a run at Γ alone.", "cell's_gap_eV": 1.37, "formation_energy_by_charge_eV": {"+2": 2.95}}], "notes": ["At charge +1, r²SCAN's search also reached a form that is 0.12 eV lower, but isn't counted, as it spreads its hole over many atoms.", "In r²SCAN the level (+2/0) is under the valence edge, so that charge's holes would rather be in the band.", "In r²SCAN the level (+1/0) is under the valence edge, so that charge's holes would rather be in the band."], "note_on_the_runs": "A run of rough relaxations has up to four, with the time of all and the steps of the longest.", "run_times": ["rough r²SCAN relaxations of a search, in our DFT code, 27 runs (174 atoms): 120 to 1,473 s each on 4 vCPUs (AMD EPYC, Intel Xeon).", "relaxations with a learned potential, and not DFT (174 atoms): 9 s on one shared H100.", "r²SCAN relaxation and single point, in our DFT code, 3 runs (174 atoms): 527 to 619 s each on 8 vCPUs (AMD EPYC, Intel Xeon).", "single points in HSE06, DD-PBE0, HISS, with the search for lower states, in our DFT code, 3 runs (174 atoms): 42 to 128 s each on one H100.", "HSE06 relaxation and single point, in our DFT code, 4 runs (174 atoms): 24 to 56 s each on one H100.", "r²SCAN force constants by finite differences, in our DFT code, 2 runs (174 atoms): 213 to 350 s each on 8 vCPUs (AMD EPYC, Intel Xeon).", "single points in r²SCAN, HSE06, DD-PBE0, HISS, with the search for lower states, in our DFT code (174 atoms): 135 s on one H100.", "single points in HSE06, with the search for lower states, in our DFT code (174 atoms): 41 s on one H100."]}